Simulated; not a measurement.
{"formula": "Cs2HgSn3Se8", "space_group": "P2_12_12_1", "property": "Bader charges", "method": {"name": "r²SCAN+rVV10, with Bader's analysis of the density", "program": "our DFT code", "known_error": "In our tests on over 100 crystals, our DFT code's and VASP's mean charges of an element differed by 0.01 e in the median, and by about 0.3 e at most, in perchlorates, where our DFT code's match a calculation with all the electrons."}, "notes": ["Sites are numbered by element in the order of the structure's list, and are given only where an element's atoms differ by 0.05 e or more.", "A Bader charge is not an oxidation state: in a salt it's usually smaller, and in an alloy it also counts how the atoms share the space.", "Our own script averages the atoms' charges, and gives any maximum of the density on a bond between two like atoms of a non-metal or metalloid to those atoms.", "The values leave out spin–orbit coupling.", "The remaining notes are on the crystal's structure and ground state.", "The gap in r²SCAN+rVV10 is typically 20 to 30% too narrow, by our tests."], "values": {"mean_charges_e": {"Cs": 0.82, "Hg": 0.37, "Sn": 1.25, "Se": -0.72}, "charges_of_unlike_sites_e": {"Se1": -0.75, "Se2": -0.74, "Se3": -0.69, "Se4": -0.7, "Se5": -0.67, "Se6": -0.79, "Se7": -0.73, "Se8": -0.71}, "mean_basin_volumes_Å3": {"Cs": 40.7, "Hg": 26.5, "Sn": 20.7, "Se": 37.1}}, "structure": {"cell": {"a": 7.962, "b": 12.639, "c": 18.569}, "sites": [["Cs", "4a", 0.2394, 0.1851, 0.1577], ["Cs", "4a", 0.2493, 0.119, 0.5487], ["Hg", "4a", 0.016, 0.9972, 0.3464], ["Sn", "4a", 0.0091, 0.4787, 0.6537], ["Sn", "4a", 0.2329, 0.4245, 0.9843], ["Sn", "4a", 0.2396, 0.4425, 0.3237], ["Se", "4a", 0.0068, 0.117, 0.9494], ["Se", "4a", 0.0144, 0.1077, 0.7379], ["Se", "4a", 0.0263, 0.8744, 0.2286], ["Se", "4a", 0.0357, 0.8666, 0.4594], ["Se", "4a", 0.2359, 0.6347, 0.1593], ["Se", "4a", 0.2347, 0.6236, 0.955], ["Se", "4a", 0.2393, 0.8584, 0.8509], ["Se", "4a", 0.2428, 0.6419, 0.354]], "relaxed_in": "r²SCAN+rVV10", "starting_structure": "a measured one from the Crystallography Open Database"}, "ground_state": {"method": "r²SCAN+rVV10", "program": "our DFT code", "energy_above_hull_meV_per_atom": 0, "magnetic_order": "none"}, "run_times": {"this_property": ["Our DFT code, r²SCAN+rVV10 single point with Bader charges (56 atoms, 24 k-points): 4.6 min on 16 vCPUs (Intel Xeon)."]}}